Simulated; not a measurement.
{"formula": "Ba2CaAg3Bi4", "space_group": "P-4m2", "property": "optical response and colour of a metal", "method": {"name": "r²SCAN+rVV10", "program": "dft", "known_error": "In our tests on 21 metals, its reflectance near 633 nm missed the measured one by 4 percentage points in the median, but by 19 to 28 in copper, TiN and AuAl₂, and in an earlier test by 38 in VN."}, "notes": ["The spectrum is that of independent particles, without local fields or spin–orbit coupling. The free electrons' damping isn't calculated, but taken as 0.1 eV. The transitions between bands are smeared by 0.1 eV, and their lifetimes, which would smooth peaks and dips, are left out.", "A reflectance is a flat surface's at normal incidence, and the colour is that of its mirror reflection in daylight. They and ε are means over polarisations. The film is free-standing and has that mean ε, and the sunlight is AM1.5G. The sphere is far smaller than the wavelength, and a value for a range is a mean over photon energy.", "r²SCAN+rVV10 puts the filled d bands of Ag too high, so any transitions from them begin too low, in a true metal by some tenths of an eV.", "The lowest plasmon is taken as the first energy at which ε₁ rises through zero with an ε₂ under 2, or under 5 if that zero is sharp. The strongest peak of energy loss can lie far higher. Over 8 eV ε₁ often grazes zero, so the plasmon can be many eV wide, and another zero could have counted. Its energy hasn't been tested against measurement."], "values": {"unscreened_plasma_energy_of_free_electrons_eV": 3.76, "least_unscreened_plasma_energy_over_polarisations_eV": 0.45, "polarisation_of_plasmon_and_onset": "across c", "lowest_plasmon_eV": 10.76, "interband_onset_eV": null, "reflectance_percent": {"450 nm": 48, "550 nm": 43, "633 nm": 40, "650 nm": 39}, "permittivity_at_633_nm": {"ε1": 9.3, "ε2": 14}, "interband_ε2": {"0.5 eV": 17, "0.75 eV": 7.9, "1 eV": 7.3, "1.25 eV": 5.4, "1.5 eV": 6.5, "2 eV": 14, "3 eV": 13, "5 eV": 5.8}, "colour_CIELAB": {"L*": 71, "a*": -1, "b*": -4, "C*": 5}, "sunlight_absorbed_by_an_opaque_piece_percent": 53, "daylight_through_a_10_nm_film_percent": 30, "width_of_hyperbolic_range_eV": 0.83, "absorption_of_a_small_sphere_in_water_um2_per_um3": {"400 to 700 nm": 13, "700 to 1350 nm": 9.4}, "mean_interband_ε2_from_800_to_2500_nm": 8.0}, "structure": {"cell": {"a": 4.96, "c": 12.45}, "sites": [["Ba", "2g", 0, 0.5, 0.2659], ["Ca", "1a", 0, 0, 0], ["Ag", "1b", 0.5, 0.5, 0], ["Ag", "2g", 0, 0.5, 0.6275], ["Bi", "1c", 0.5, 0.5, 0.5], ["Bi", "1d", 0, 0, 0.5], ["Bi", "2g", 0, 0.5, 0.8532]], "relaxed_in": "r²SCAN+rVV10", "starting_structure": "a calculated one from the Alexandria database"}, "ground_state": {"method": "r²SCAN+rVV10", "program": "dft", "energy_above_hull_meV_per_atom": 32, "magnetic_order": "none"}, "notes_on_the_results": {"notes": ["The free electrons' plasma energy is 3.76 eV (4.6 across c and 0.4 along c). The plasmon is given for light polarised across c, where the crystal conducts best. That polarisation's ε₁ first rises through zero at 1.35 eV, but with an ε₂ of 5.5 that is too damped to count as a plasmon. The lowest zero that is sharp, or has little loss, is the plasmon at 10.76 eV.", "Up to 8 eV, the mean ε₂ of the transitions between bands has local peaks of 17 at 0.6 eV and 16 at 2.7 eV. For light polarised across c, the ε₂ of the transitions between bands is already over 1 at 0.3 eV, the lowest energy that is looked at, so no onset is given. A clear window, in which it stays under 1 just above the plasmon, is looked for only where the plasmon lies under 5 eV.", "At 633 nm, by axis, ε is 7.5 + 9.0i across c and 13 + 23i along c. Depending on the polarisation, it reflects 34% across c and 51% along c, a contrast of 16 points by the unrounded values.", "Between 0.5 and 5 eV, a small sphere of it in water absorbs with its most prominent peak at 1.24 eV, where its cross-section for each volume is 16 μm² per μm³ and ε is −2.9 + 5.7i for the polarisation that absorbs most. By 5 eV that cross-section has risen further, to 89. The sphere's plasmon needs ε₁ near −3.5 and a small ε₂.", "From 0.3 eV, the lowest energy that is looked at, to 1.13 eV the crystal is hyperbolic: ε₁ is negative for one polarisation and positive for another, and in both larger in size than ε₂. The loss matters least at 0.33 eV, where ε is −151 + 58i across c and 18 + 1.6i along c. Its upper end is set by the negative ε₁, and just beyond it ε is −6.0 + 6.2i across c."]}, "run_times": {"this_property": ["r²SCAN+rVV10 single point with independent-particle optics (10 atoms, 196 k-points, 98-point k-mesh for the optics, 173 bands, k·p interpolation between the k-points): 2.1 min on 4 vCPUs (AMD EPYC)."]}}